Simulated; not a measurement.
{"formula": "MnFeCoSi", "space_group": "F-43m", "property": "relaxed structure and formation energy", "method": {"name": "r²SCAN", "program": "dft", "known_error": "On magnetic metals in our tests, it missed measured formation enthalpies by 0.08 eV per atom and volumes by 2% on average."}, "notes": ["A learned potential took the relaxation's first steps, and DFT finished it. No distortion of lower symmetry was looked for, except any that an order of spins or orbitals brings, so the crystal may be unstable against one.", "The hull is built from a list of measured and predicted phases of these elements, in the same method. Most of those were relaxed by a learned potential and then loosely by DFT, which in a few left the potential's cell as it was.", "In our tests the cohesive energies of 22 transition metals missed by 0.4 eV per atom on average, and a compound carries its elements' errors in proportion.", "The states at the Fermi level are averaged over about 0.1 eV.", "Our list of phases has no other structure of this formula, so none was compared.", "r²SCAN puts the magnetic metals Cr, Fe and Co too low in energy beside many of their compounds, so one that has been made can seem unstable, most of all where that element is among its competing phases. In our tests, the formation energies of CoSb, Co₂P, Zr₂Co, HfCo₂, FeGe, FeSi and Cr₃Si lay about 0.1 to 0.2 eV per atom above measured ones, but those of Pt's alloys with Cr or Fe (CrPt₃, FePt, FePt₃ and Fe₃Pt) lay about as far below.", "r²SCAN can give a metal moments that are too large, or that the real one lacks, and can choose the wrong order."], "values": {"formation_energy_eV_per_atom": -0.309, "energy_above_hull_meV_per_atom": 71, "cohesive_energy_eV_per_atom": 4.63, "band_gap_eV": 0.0, "states_at_fermi_level_per_eV_per_atom": 0.3, "unenhanced_sommerfeld_coefficient_mJ_per_K2_per_mol_of_atoms": 0.71, "density_g_per_cm3": 7.63, "volume_Å3_per_atom": 10.76, "magnetic_order": "ferromagnetic", "kind_of_order_is_decided_in_this_method": true, "net_moment_μB_per_formula_unit": 4.0, "dimensions_of_bonding": 3, "is_polar": false, "nearest_neighbours_Å": {"Fe–Si": 2.41, "Mn–Co": 2.41, "Mn–Fe": 2.41}, "neighbours": {"Mn": "4 Fe at 2.41 Å, 4 Co at 2.41 Å and 6 Si at 2.78 Å", "Fe": "4 Si at 2.41 Å, 4 Mn at 2.41 Å and 6 Co at 2.78 Å", "Co": "4 Mn at 2.41 Å, 4 Si at 2.41 Å and 6 Fe at 2.78 Å", "Si": "4 Fe at 2.41 Å, 4 Co at 2.41 Å and 6 Mn at 2.78 Å"}, "shortest_distances_of_other_pairs_Å": {"Mn–Mn": 3.93, "Fe–Fe": 3.93, "Co–Co": 3.93, "Si–Si": 3.93}, "lowest_mixture_of_other_formulas": [{"formula": "Co2MnSi", "space_group": "Fm-3m", "share_of_atoms": 0.444, "formation_energy_eV_per_atom": -0.49, "structure_is_from": "the Materials Project"}, {"formula": "MnFeSi", "space_group": "Pnma", "share_of_atoms": 0.417, "formation_energy_eV_per_atom": -0.352, "structure_is_by_analogy": true}, {"formula": "Fe4Co", "space_group": "I4/mmm", "share_of_atoms": 0.139, "formation_energy_eV_per_atom": -0.109, "structure_is_from": "Alexandria"}], "energy_above_that_mixture_meV_per_atom": 71}, "measured": ["Measured: saturation moment per atom 0.8825 μB (single crystal, 50 K, magnetometry).", "Measured: saturation moment per atom 1.012 μB (5 K, SQUID magnetometry)."], "structure": {"cell": {"a": 5.563}, "sites": [["Mn", "4a", 0, 0, 0], ["Fe", "4c", 0.25, 0.25, 0.25], ["Co", "4d", 0.75, 0.75, 0.75], ["Si", "4b", 0.5, 0.5, 0.5]], "relaxed_in": "r²SCAN", "before_relaxation": {"source": "a calculated one from the Materials Cloud three-dimensional crystals database, as copied in the data set Massive Atomic Diversity", "space_group": "F-43m", "cell": {"a": 5.536}, "sites": [["Mn", "4a", 0, 0, 0], ["Fe", "4c", 0.25, 0.25, 0.25], ["Co", "4d", 0.75, 0.75, 0.75], ["Si", "4b", 0.5, 0.5, 0.5]]}}, "notes_on_the_results": {"notes": ["The formation energy is relative to antiferromagnetic δ-Mn (lower in r²SCAN than its usual form), ferromagnetic bcc Fe, ferromagnetic fcc Co (lower in r²SCAN than its usual form) and diamond Si.", "The relaxed crystal is itself among the listed phases, one from OQMD."]}, "run_times": {"relaxation_and_ground_state": ["r²SCAN single point, 16 runs: from 3 s (4 atoms, 1,024 k-points, light settings) to 2.0 min (8 atoms, 512 k-points, spin-polarised, light settings) on 4 vCPUs, summing to 9.6 min.", "r²SCAN single point, 4 runs (spin-polarised): from 26 s (16 atoms, 256 k-points, light settings) to 82 s (8 atoms, 512 k-points, light settings) on 16 vCPUs (AMD EPYC), summing to 3.5 min.", "r²SCAN relaxation (4 atoms, 1,024 k-points, spin-polarised, 4 steps): 20 s on 4 vCPUs (AMD EPYC).", "r²SCAN relaxation, 6 runs (spin-polarised): from 22 s (4 atoms, 18×18×18 k-mesh, 2 steps) to 6.7 min (16 atoms, 210 k-points, 6 steps) on 16 vCPUs (AMD EPYC), summing to 10 min.", "r²SCAN relaxation, with its SCF unconverged (4 atoms, 9×9×9 k-mesh, spin-polarised): 26 s on 4 vCPUs (AMD EPYC).", "r²SCAN single point with band energies, 3 runs (4 atoms, 18×18×18 k-mesh, spin-polarised): from 23 s (bands at 11 k-points) to 51 s (bands at 177 k-points) on 4 vCPUs (AMD EPYC), summing to 2.0 min.", "Together these used 4.4 vCPU-hours."]}}